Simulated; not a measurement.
{"formula": "KAuSe", "space_group": "Cmcm", "property": "lattice thermal conductivity", "of": {"temperature_K": 600}, "method": {"name": "the phonons' Boltzmann equation with three-phonon, four-phonon and isotope scattering, and wave-like tunnelling between branches, on forces from r²SCAN+rVV10", "program": "The DFT code, phono3py 4.13 and FourPhonon 1.3, with our own scripts for the force constants", "known_error": "In our tests near 300 K, some in PBEsol, crystals that were too anharmonic for this method or had imaginary modes came out at 0.3 to 4 times the measured value."}, "notes": ["Wavevectors q are in the reciprocal axes of the conventional cell. After ≡ comes the shortest equivalent one.", "The values leave out spin–orbit coupling.", "The remaining notes are on the crystal's structure and ground state.", "The gap in r²SCAN+rVV10 is typically 20 to 30% too narrow, by our tests.", "With spin–orbit coupling a gap in r²SCAN+rVV10 is usually too narrow, so it needn't be nearer the real one than the gap without."], "caution": "Some of these results are doubtful; see the notes after them.", "values": {"conductivity_W_per_m_K": null}, "structure": {"cell": {"a": 6.413, "b": 8.099, "c": 6.593}, "sites": [["K", "4c", 0, 0.3641, 0.25], ["Au", "4a", 0, 0, 0], ["Se", "4c", 0, 0.7785, 0.25]], "relaxed_in": "r²SCAN+rVV10", "starting_structure": "a measured one from the Crystallography Open Database"}, "ground_state": {"method": "r²SCAN+rVV10", "program": "dft", "energy_above_hull_meV_per_atom": 0, "magnetic_order": "none"}, "notes_on_the_results": {"notes": ["The conductivity isn't settled, since in displacements as large as thermal motion's at 600 K the cubic forces are 35.4% of the harmonic ones, and we trust force constants of the lattice at rest only up to 30%. The fitted force constants give no imaginary phonon.", "Its phonons' widths are on average 15.5% of their frequencies, counting none as over 100%, where we trust this perturbation theory only up to 8%. Without four-phonon scattering, whose calculated rates are unsure once they are so high, the mean width would be 8.0%. The solution itself came to 0.45 W/(m K), as a mean over directions. That and the figures below may be far off, and count as no values. In our tests, crystals that were too anharmonic mostly came out at 0.4 to 0.9 times their measured conductivities, but CuI at 4 times. The force constants were fitted to the forces in 156 randomly displaced supercells, with Born charges found by perturbation theory with r²SCAN.", "By direction, the solution came to 0.68 W/(m K) along a, 0.31 along b and 0.35 along c.", "The heat capacity is 1.44 MJ/(m³ K). In displacements as large as classical thermal motion's, the cubic forces are 35% of the harmonic ones. The strongest bonds set that figure, which says little of a loosely held atom. Over all the modes, most of which carry little heat, the phonons' widths are on average 15.5% of their frequencies, and would be 8.0% without four-phonon scattering. Four-phonon collisions make 36% of the scattering of those that carry the heat.", "Half of the heat is carried by phonons below 27 cm⁻¹, and nine tenths below 83, in a spectrum that reaches 245 and whose widest gap runs from 168 to 183. Half is carried by free paths of over 2.2 nm, in modes that hold 3.8% of the heat capacity. Half is carried by phonons that are faster than 1.5 km/s, and half by those that live longer than 1.4 ps. These medians follow whichever modes still carry the heat, so more scattering can raise them. Those figures are of the mean over directions. In the worst one, half of the heat is carried by modes that hold 0.35% of the heat capacity, and the carriers' velocities have a median component that way of 1.1 km/s, and their lifetimes a median of 3.6 ps. In the best, those are 3.0%, 1.6 km/s and 1.0 ps.", "By frequency, in steps of 20 cm⁻¹ from zero, the shares of the heat are 36, 33, 9, 10, 5, 0 and 2%, with 3% above 140. By branch, counted from the lowest at each wavevector, the first 6 carry 25, 26, 15, 5, 4 and 4%, and the other 12 together 22%.", "These are the 8 modes with the largest shares of the heat on this mesh of 2,178 wavevectors, each with its number of equivalent wavevectors, its frequency, speed and lifetime, and their joint share: branch 1 at q = (0, 1/9, 0), ×2, 3 cm⁻¹, 0.73 km/s, 180 ps, 1.3%; branch 3 at q = (1/11, 1/9, 0), ×4, 14 cm⁻¹, 2.1 km/s, 11 ps, 1.2%; branch 3 at q = (0, 0, 1/11), ×2, 10 cm⁻¹, 2.1 km/s, 18 ps, 1.2%; branch 2 at q = (1/11, 0, 0), ×2, 4 cm⁻¹, 0.93 km/s, 91 ps, 1.1%; branch 1 at q = (1/11, 0, 0), ×2, 3 cm⁻¹, 0.69 km/s, 160 ps, 1.1%; branch 3 at q = (1/11, 0, 1/11), ×4, 14 cm⁻¹, 2.3 km/s, 8.3 ps, 1.1%; branch 1 at q = (1/11, 1/9, 0), ×4, 9 cm⁻¹, 1.4 km/s, 22 ps, 1.1%; branch 2 at q = (0, 1/9, 0), ×2, 7 cm⁻¹, 1.6 km/s, 31 ps, 1.1%. The modes nearest Γ also stand for the longer waves that the mesh misses, so their shares, and those of the lowest frequencies, depend on the mesh. The four-phonon rates are sampled at random, so the lifetime and share of a mode that is scattered mostly that way can be far off.", "It would be 80% higher without four-phonon scattering, the same with one isotope of each element, and 8% lower by relaxation times, which treat every collision as resisting the flow. The rise without four-phonon scattering is more than those collisions' share suggests, partly since it rests on modes with little other scattering, which are sampled coarsely. Tunnelling between modes gives 26% of it, or 0.12 W/(m K), which is left out of the shares of the heat above. Our own correction for the longest sound waves, which phono3py's mesh samples poorly, gives 5% of the conductivity. In grains of 100 nm, whose walls scatter every phonon, it is 0.42 W/(m K), or 93% as much. That includes 0.12 W/(m K) of tunnelling, which was calculated again with the walls' scattering added to the modes' widths. Of the heat in those grains, tunnelling aside, half is carried below 28 cm⁻¹ and nine tenths below 86, and the lowest three branches carry 63%. With tunnelling, the conductivity within such a grain is 0.65 W/(m K) along a, 0.29 along b and 0.33 along c. Tunnelling isn't calculated again for the mean values without four-phonon scattering and with one isotope of each element, but is held at 0.12 W/(m K).", "By the fitted force constants, the lowest optical mode at Γ is 24 cm⁻¹, moving the atoms mostly along a, with 71% of its kinetic energy on Se and 29% on K; and the lowest mode of the waves that double the cell, at the zone-boundary point q = (1, 0, 0) ≡ (0, 1, 0), is 6 cm⁻¹, moving the atoms mostly along a, with 71% of its kinetic energy on Se and 29% on K. Under 40 cm⁻¹ the fit can be off by tens of cm⁻¹, and can hide a weak instability. A mode can be low because its atoms are heavy, so these shares needn't show which atom is held most loosely.", "At 600 K its phonons are strongly damped. Heat then also shifts their frequencies, which is left out, and can change the value by a third or more.", "Its harmonic spectrum, by frozen waves, leaves it unsettled whether any mode is imaginary. The lowest came out at 6i cm⁻¹ at the zone-boundary point q = (1, 0, 0) ≡ (0, 1, 0)."]}, "run_times": {"this_property": ["Drawing of randomly displaced supercells: 1 s on 4 vCPUs (Intel Xeon).", "r²SCAN+rVV10 single point, 74 runs: from 7 s (30 atoms, 8 k-points) to 21 s (30 atoms, 16 k-points) on 16 vCPUs (AMD EPYC), summing to 14 min.", "r²SCAN+rVV10 single point, 86 runs: from 7 s (18 atoms, 2×2×2 k-mesh) to 29 s (30 atoms, 6 k-points) on 4 vCPUs (AMD EPYC), summing to 26 min.", "r²SCAN DFPT permittivity and Born charges with their ground state (6 atoms, 108 k-points, further k-points of its own for the field's response): 12 s on 16 vCPUs (AMD EPYC).", "phono3py and FourPhonon, phonon Boltzmann transport with three-phonon scattering and randomly sampled four-phonon processes, after a fit of force constants to given forces (6 atoms, 2,178 three-phonon q-points): 4.7 min on 16 vCPUs (Intel Xeon).", "Together these used 6.6 vCPU-hours."]}}